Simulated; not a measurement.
{"formula": "NbAu3Zn2", "space_group": "P4/mmm", "property": "orbital make-up of the electronic states", "method": {"name": "r²SCAN, with Löwdin's projections of the states", "program": "our DFT code", "known_error": "In our tests on 61 crystals, our DFT code and VASP agreed within 0.05 eV on a centre and 1 point on a share nine times in ten, but another choice of orbitals often changes a share by 10 to 60% of itself, and typically moves a centre by 0.1 eV, or by 0.3 for an early metal's d and 0.7 for a metal's p."}, "notes": ["Our DFT code projects the states on free atoms' orbitals, made orthogonal by Löwdin's method, and our own script averages over energy, so counts and shares are approximate.", "A shell's centre is the mean energy of the middle 80% of its filled states, over all its element's atoms, and its marks are the means around their 10% and 90% points. Its count includes its share of the bonds, so a formally empty shell has one too.", "In our tests against measurement (in arXiv:1505.05245 and arXiv:2007.11150), r²SCAN put the d states of Zn and Cd 1.6 to 3.2 eV too high.", "Energies are from the Fermi level, and states are counted down to −12 eV, or −17 for Nb 4d and Zn 3d. A shell may have gaps between its marks, so its centre is a mean and needn't be a level. Weight in a distant band can pull a mark far out, and the centre too.", "Densities of states are of both spins, and are converged to about 5%, except beside narrow peaks and in dips. Those at the Fermi level are averaged over about 0.1 eV, so beside a steep edge they take in its tail.", "These states are calculated without spin–orbit coupling, which would split Au 5d."], "caution": "Some of these results are doubtful; see the notes after them.", "structure": {"cell": {"a": 2.983, "c": 10.949}, "sites": [["Nb", "1a", 0, 0, 0], ["Au", "1d", 0.5, 0.5, 0.5], ["Au", "2h", 0.5, 0.5, 0.1796], ["Zn", "2g", 0, 0, 0.3397]], "relaxed_in": "r²SCAN", "starting_structure": "a calculated one from the Alexandria database"}, "values": {"filled_shells": {"Nb 4d": {"electrons_per_atom": 4.4, "centre_eV": -2.26, "lower_mark_eV": -6.0, "upper_mark_eV": -0.4}, "Au 5d": {"electrons_per_atom": 9.7, "centre_eV": -5.15, "lower_mark_eV": -6.9, "upper_mark_eV": -3.5}, "Zn 3d": {"electrons_per_atom": 10.0, "centre_eV": -7.84, "lower_mark_eV": -8.2, "upper_mark_eV": -6.7}}, "states_at_the_fermi_level_per_eV_per_atom": 0.37, "mean_states_per_eV_per_atom_in_ranges_from_the_fermi_level": {"−1.5 to 0 eV": 0.51, "−0.3 to 0 eV": 0.4, "0 to 0.3 eV": 0.37, "0 to 1.5 eV": 0.35}, "shares_at_the_fermi_level_percent": {"Nb 4d": 46, "Au 5d": 12, "the rest": 42}, "states_at_the_fermi_level_per_eV_per_atom_of_its_element": {"Nb 4d": 1.02, "Au 5d": 0.086, "Zn 3d": 0.005}}, "ground_state": {"method": "r²SCAN", "program": "our DFT code", "energy_above_hull_meV_per_atom": 10, "magnetic_order": "none"}, "notes_on_the_results": {"notes": ["Within 1.5 eV of the Fermi level the density of states, per eV and atom and averaged over about 0.1 eV, is highest (0.57) at −0.75 eV. It stays above half of that from −2.28 to +0.97 eV, which reaches beyond those 1.5 eV. Within 1.5 eV of the Fermi level it is lowest (0.27) at +1.05 eV.", "The rest of the states lies in shells that aren't named, such as most elements' outer s, or in no orbital, as between the atoms. At the Fermi level it is so large that the named shells are a poor description. Most metals' empty p shells aren't projected on, so their neighbours' counts and shares take in part of that weight."]}, "run_times": {"this_property": ["Our DFT code, r²SCAN single point with density of states (6 atoms, 576 k-points, 2,904-point k-mesh for the density of states): 33 s on 4 vCPUs (AMD EPYC)."]}}